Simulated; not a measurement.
{"material": "amorphous Ti₇₂Si₂₈ oxide", "nominal_atomic_percent": {"O": 66.67, "Si": 9.33, "Ti": 24.0}, "how_its_cells_were_made": "The learned potential PET-MAD-S 1.6 cooled 6 melts of about 100 atoms (starting temperature 3200 to 3700 K) at 71 to 81 K/ps, with its pressure corrected to DFT's, to 45% of their starting temperature, and then to 300 K in a few ps. VASP, in r²SCAN+rVV10 without spin, then relaxed each glass's atoms and volume at 0 K. Springs kept the hot anions from pairing. So fast a quench leaves more disorder than a real glass has, and the composition may really crystallise or unmix.", "cell": "Number 5 of 6. One cell's values scatter about the glass's.", "atoms_in_the_cell": {"O": 68, "Si": 10, "Ti": 24}, "structure": {"method": "A learned potential's quench, last relaxed in r²SCAN+rVV10 by our DFT code.", "cubic_cell_side_angstrom": 10.561, "positions_angstrom": {"O": [[8.48, 9.68, 1.76], [9.46, 10.09, 7.94], [2.08, 1.05, 9.39], [10.34, 1.98, 8.59], [8.2, 8.42, 4.76], [4.28, 7.98, 9.29], [8.49, 0.98, 10.06], [2.34, 0.52, 1.37], [2.64, 2.84, 0.78], [6.26, 9.04, 2.86], [0.12, 10.07, 0.25], [5.41, 9.33, 5.21], [7.12, 6.15, 5.31], [5.28, 1.3, 6.55], [4.96, 6.69, 4.22], [3.85, 10.16, 10.37], [5.07, 6.65, 6.74], [1.78, 1.92, 6.91], [8.37, 7.64, 7.35], [10.53, 5.33, 10.54], [6.99, 6.73, 2.67], [6.72, 3.85, 6.57], [7.31, 10.15, 6.67], [8.84, 3.07, 4.82], [9.68, 4.47, 7.13], [7.11, 8.44, 9.73], [2.25, 5.89, 4.02], [0.15, 2.36, 0.92], [4.96, 9.47, 7.68], [0.03, 8.91, 5.87], [4.96, 5.29, 9.74], [5.31, 7.32, 0.88], [1.68, 8.47, 3.75], [3.19, 2.47, 3.26], [8.67, 7.06, 0.99], [1.67, 3.66, 8.97], [7.07, 4.89, 0.83], [1.11, 2.48, 4.39], [10.11, 5.98, 5.1], [0.07, 0.71, 2.76], [7.93, 1.75, 1.88], [1.82, 7.92, 0.05], [8.02, 1.83, 7.62], [5.22, 2.16, 1.03], [4.57, 4.64, 2.05], [8.07, 0.37, 4.28], [8.97, 4.77, 2.54], [10.06, 1.01, 5.88], [5.67, 1.33, 3.46], [9.64, 7.75, 9.41], [3.22, 7.12, 2.04], [5.86, 0.87, 9.12], [6.69, 3.31, 9.4], [4.1, 2.66, 9.07], [4.23, 4.12, 4.71], [2.64, 5.31, 0.07], [4.49, 4.15, 7.28], [1.34, 4.05, 2.46], [1.6, 4.5, 6.03], [7.5, 5.89, 9.06], [0.49, 6.7, 7.37], [2.94, 6.2, 8.18], [2.64, 8.3, 6.17], [6.33, 10.28, 0.69], [6.58, 3.83, 3.55], [1.88, 0.07, 5.11], [0.55, 6.85, 2.14], [1.49, 9.21, 8.49]], "Si": [[1.89, 7.07, 3.0], [0.32, 5.39, 6.44], [8.01, 5.8, 1.79], [9.08, 0.98, 8.54], [8.09, 7.39, 8.94], [6.51, 4.87, 9.87], [1.04, 1.38, 5.57], [1.36, 2.15, 8.44], [5.72, 10.29, 6.49], [1.58, 9.06, 5.23]], "Ti": [[6.3, 7.96, 4.41], [8.47, 3.27, 6.56], [0.07, 7.02, 0.4], [3.53, 6.92, 0.07], [8.17, 3.25, 3.18], [0.06, 8.46, 7.84], [7.26, 8.52, 1.26], [3.63, 1.56, 0.06], [6.71, 1.52, 0.04], [6.95, 0.28, 2.9], [3.38, 4.55, 8.83], [3.78, 7.66, 7.46], [5.41, 5.11, 5.78], [5.37, 9.56, 9.58], [1.52, 1.9, 2.36], [8.87, 10.14, 5.73], [5.56, 2.61, 7.82], [4.88, 2.99, 2.96], [1.22, 4.08, 0.67], [2.31, 4.1, 4.33], [8.67, 6.93, 5.67], [9.71, 0.76, 1.26], [4.98, 6.29, 2.41], [1.81, 9.88, 10.32]]}}, "density": {"method": "The volume that VASP's r²SCAN+rVV10 gave after the learned potential's quench.", "known_error": "It was 4% from the measured density (root mean square) in 45 oxide glasses and dense films.", "g_per_cm3": 3.55}, "thermal_conductivity": {"method": "Calculated by the harmonic theory of Allen and Feldman, in r²SCAN+rVV10 without spin, by our plane-wave PAW DFT code. That relaxed the cell's atoms again at its volume, to 0.003 eV/Å, and found its force constants by perturbation theory, at 500 eV and Γ. They were interpolated to 4×4×4 wavevectors, with the long-ranged forces of the Born charges. A mode's diffusivity sums its couplings to the others by the heat flux, and we gave that sum's delta function a Gaussian's standard deviation of 1.3 meV, which is four spacings of the lower half of the modes. The modes have Bose–Einstein statistics, and the structure is frozen at every temperature. Anharmonicity, the long free paths of sound waves, any electrons' heat and a film's interfaces are left out.", "known_error": "It usually reads low, and it failed its check on films. For about 55 bulk oxide glasses at room temperature, it gave a median 0.8 of the measured value, and 0.65 to 1.1 for eight in ten. About a quarter of those were measured as diffusivities, which we multiplied by our own heat capacities. For 19 oxide and nitride films the median was 0.8 too, but that range was 0.5 to 1.6, and it predicted the changes between one laboratory's films no better than assuming none. In–Zn and In–Ga–Zn oxides read 0.45 to 0.75, and no oxide of Hf or Zr could be checked. Other temperatures are nearly unchecked, and the cold values can be much lower still, as Si₃N₄'s was at 100 K.", "cautions": ["Some of these results are doubtful; see the notes after them."], "at_300_k_w_per_m_k": 1.12, "along_x_y_and_z_at_300_k_w_per_m_k": [1.07, 1.21, 1.08], "by_temperature_w_per_m_k": {"100 K": 0.502, "150 K": 0.736, "200 K": 0.905, "250 K": 1.03, "300 K": 1.12, "400 K": 1.24, "500 K": 1.3, "600 K": 1.35}, "notes_on_the_results": {"cautions": ["In this cell, some interpolated modes away from Γ are imaginary, and are left out."]}}, "dielectric_response": {"method": "Perturbation theory in r²SCAN+rVV10 by our DFT code, on a shifted 2×2×2 mesh, with the ions' part from the harmonic modes at Γ. One soft mode can dominate that part in a cell.", "known_error": "These weren't themselves checked against measurements. In 356 oxide cells both constants were a median 2% above those of a method in VASP, whose static constant erred by about 25% against measured oxides. That one was 1.6 to 1.8 times too high for five of nine films with much La or Zr, and only 0.4 to 0.6 of the four highest measured constants, those of Nb₂O₅, SrTa₂O₆, LaLuO₃ and a bismuth borate.", "electronic_dielectric_constant": 4.53, "static_dielectric_constant": 23.7, "mean_born_charges_e": {"O": -2.32, "Si": 3.94, "Ti": 4.92}}, "run_times": ["r²SCAN+rVV10 relaxation, perturbation theory with a field and Allen–Feldman sums in our DFT code (102 atoms): 549 s on 16 vCPUs (AMD EPYC)."]}